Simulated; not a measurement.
{"formula": "BaPtAl3", "space_group": "I4mm", "property": "plasma frequency and Fermi velocity", "method": {"name": "r²SCAN", "program": "The DFT code and BoltzTraP2 26.3.1", "known_error": "In our tests on 28 metals, its plasma frequencies missed the measured ones by 13% in the median and were mostly too high, most of all in the magnets Fe and FeSn, at 1.7 and 2.6 times the measured."}, "notes": ["BoltzTraP2 interpolated the bands from 180 irreducible k-points. The sums over the Fermi surface are at 300 K, without spin–orbit coupling. The plasma frequency is Drude's, unscreened. All electrons are taken to have one mean free path λ, which isn't calculated. Correlations that make electrons heavier are left out."], "values": {"plasma_frequency_eV": 4.75, "rms_fermi_velocity_1e5_m_per_s": 6.27, "resistivity_times_mean_free_path_1e-16_ohm_m2": 14.3, "lowest_plasma_frequency_eV": 4.05, "highest_plasma_frequency_eV": 5.06, "resistivity_times_mean_free_path_along_best_axis_1e-16_ohm_m2": 12.3, "resistivity_times_mean_free_path_along_worst_axis_1e-16_ohm_m2": 21.4}, "structure": {"cell": {"a": 4.485, "c": 11.039}, "sites": [["Ba", "2a", 0, 0, 0], ["Pt", "2a", 0, 0, 0.3664], ["Al", "2a", 0, 0, 0.6021], ["Al", "4b", 0, 0.5, 0.2534]], "relaxed_in": "r²SCAN", "starting_structure": "a calculated one from the Open Quantum Materials Database"}, "ground_state": {"method": "r²SCAN", "program": "dft", "energy_above_hull_meV_per_atom": 98, "magnetic_order": "none"}, "notes_on_the_results": {"notes": ["The plasma frequency is 5.06 eV in the ab plane and 4.05 along c, with a root mean square of 4.75. On their own k-mesh, these sums have 0.49 states per eV and atom at the Fermi level.", "The resistivity times λ is 12.3 × 10⁻¹⁶ Ω m² in the ab plane and 21.4 along c, with a harmonic mean of 14.3."]}, "run_times": {"this_property": ["r²SCAN single point with band energies, 3 runs (5 atoms, 400 k-points): from 19 s (bands at 89 k-points) to 40 s (bands at 320 k-points) on 4 vCPUs (Intel Xeon), summing to 85 s.", "BoltzTraP2, band interpolation and Boltzmann transport, 2 runs (5 atoms, 3 bands): 8 s (89 irreducible k-points) and 8 s (180 irreducible k-points) on 4 vCPUs (Intel Xeon).", "Together these used 6.7 vCPU-minutes."]}}